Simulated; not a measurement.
{"formula": "Eu2TeBr2", "space_group": "R-3m", "property": "band gap", "method": {"name": "HSE06, without phonons or spin–orbit coupling", "program": "our DFT code", "known_error": "In our tests on three rock-salt chalcogenides of divalent europium, HSE06's gap was 1 to 1.5 eV narrower than the measured one, and we have no test on its other compounds."}, "notes": ["The least direct gap is taken within one spin.", "With divalent europium this gap depends on the code: VASP's is usually about 0.3 eV narrower than our DFT code's.", "Spin–orbit coupling, which is left out, may narrow this gap.", "In our tests on 257 tellurides, it took 0.2 eV off the gap in the median, and up to 0.6.", "HSE06 with spin–orbit coupling isn't set up here for magnets.", "Coordinates of k are in the reciprocal axes of the conventional cell.", "The remaining notes are on the crystal's structure and ground state.", "r²SCAN can make the volume of a compound of divalent Eu 5% too small.", "r²SCAN puts europium's filled 4f states too high, so the real gap may be much wider than r²SCAN's.", "The ground state's two gaps alone don't show whether spin–orbit coupling has inverted the bands.", "r²SCAN+rVV10 can choose the wrong magnetic order, or give one to a crystal that really has none."], "caution": "The crystal's structure or ground state is in some doubt; see the notes after the results.", "values": {"band_gap_eV": 2.12, "gap_type": "indirect", "valence_top_at": "Γ", "conduction_bottom_at": "zone-boundary point k = (0, 0.5, 1)", "least_direct_gap_eV": 2.4, "least_direct_gap_at": "zone-boundary point k = (0, 0.5, 1)", "band_gap_with_spin_orbit_eV": null}, "structure": {"cell": {"a": 4.531, "c": 29.632}, "sites": [["Eu", "6c", 0, 0, 0.3987], ["Te", "3a", 0, 0, 0], ["Br", "6c", 0, 0, 0.2168]], "relaxed_in": "r²SCAN+rVV10", "starting_structure": "a calculated one from the Alexandria database"}, "ground_state": {"method": "r²SCAN+rVV10", "program": "our DFT code", "energy_above_hull_meV_per_atom": 47, "band_gap_eV": 0.45, "band_gap_with_spin_orbit_eV": 0.27, "magnetic_order": "ferromagnetic", "kind_of_order_is_decided_in_this_method": false}, "notes_on_the_results": {"notes": ["Both edges belong to the majority spin.", "The remaining notes are on the crystal's structure and ground state.", "The magnetic order is undecided, since the lowest states are too close to rank with confidence.", "The gap depends on the order: in r²SCAN+rVV10 and on the same k-points, another state, with opposed spins and no net moment, has a gap that is 0.07 eV wider."]}, "run_times": {"this_property": ["Our DFT code, HSE06 single point with band energies (5 atoms, 49 k-points, bands at 3 k-points, spin-polarised): 14 s on 16 vCPUs (AMD EPYC)."]}}